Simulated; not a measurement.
{"formula": "Ca2Pd4GeSi", "space_group": "P-3m1", "property": "orbital make-up of the electronic states", "method": {"name": "r²SCAN, with Löwdin's projections of the states", "program": "our DFT code", "known_error": "In our tests on 61 crystals, our DFT code and VASP agreed within 0.05 eV on a centre and 1 point on a share nine times in ten, but another choice of orbitals often changes a share by 10 to 60% of itself, and typically moves a centre by 0.1 eV, or by 0.3 for an early metal's d and 0.7 for a metal's p."}, "notes": ["Our DFT code projects the states on free atoms' orbitals, made orthogonal by Löwdin's method, and our own script averages over energy, so counts and shares are approximate.", "A shell's centre is the mean energy of the middle 80% of its filled states, over all its element's atoms, and its marks are the means around their 10% and 90% points. Its count includes its share of the bonds, so a formally empty shell has one too.", "Energies are from the Fermi level, and states are counted down to −12 eV, or −17 for Ge 4s, Ge 4p and Si 3p. A shell may have gaps between its marks, so its centre is a mean and needn't be a level. Weight in a distant band can pull a mark far out, and the centre too.", "Densities of states are of both spins, and are converged to about 5%, except beside narrow peaks and in dips. Those at the Fermi level are averaged over about 0.1 eV, so beside a steep edge they take in its tail.", "The rest of the states lies in shells that aren't named, such as most elements' outer s, or in no orbital, as between the atoms. Most metals' empty p shells aren't projected on, so their neighbours' counts and shares take in part of that weight.", "The empty d shell of Ca is projected on for the shares, and not for the counts.", "The d shell of Ca is wide enough to take in part of the neighbours' states, so its weight at the Fermi level can be too high."], "structure": {"cell": {"a": 4.28, "c": 9.728}, "sites": [["Ca", "2d", "1/3", "2/3", 0.2509], ["Pd", "2d", "1/3", "2/3", 0.5573], ["Pd", "2d", "1/3", "2/3", 0.9391], ["Ge", "1a", 0, 0, 0], ["Si", "1b", 0, 0, 0.5]], "relaxed_in": "r²SCAN", "starting_structure": "a calculated one from the Open Quantum Materials Database"}, "values": {"filled_shells": {"Pd 4d": {"electrons_per_atom": 9.4, "centre_eV": -3.4, "lower_mark_eV": -5.1, "upper_mark_eV": -2.0}, "Ge 4s": {"electrons_per_atom": 1.5, "centre_eV": -9.04, "lower_mark_eV": -10.2, "upper_mark_eV": -2.4}, "Ge 4p": {"electrons_per_atom": 3.1, "centre_eV": -3.31, "lower_mark_eV": -5.6, "upper_mark_eV": -0.4}, "Si 3p": {"electrons_per_atom": 3.1, "centre_eV": -3.26, "lower_mark_eV": -5.7, "upper_mark_eV": -0.4}}, "states_at_the_fermi_level_per_eV_per_atom": 0.5, "mean_states_per_eV_per_atom_in_ranges_from_the_fermi_level": {"−1.5 to 0 eV": 0.39, "−0.3 to 0 eV": 0.5, "0 to 0.3 eV": 0.49, "0 to 1.5 eV": 0.42}, "shares_at_the_fermi_level_percent": {"Pd 4d": 26, "Ge 4p": 19, "Si 3p": 18, "Ca 3d": 14, "Ge 4s": 1, "the rest": 22}, "states_at_the_fermi_level_per_eV_per_atom_of_its_element": {"Ca 3d": 0.28, "Pd 4d": 0.25, "Ge 4s": 0.04, "Ge 4p": 0.76, "Si 3p": 0.72}}, "ground_state": {"method": "r²SCAN", "program": "our DFT code", "energy_above_hull_meV_per_atom": 94, "magnetic_order": "none"}, "notes_on_the_results": {"notes": ["Within 1.5 eV of the Fermi level the density of states, per eV and atom and averaged over about 0.1 eV, is highest (0.51) at −0.25 eV. Within 1.5 eV of the Fermi level it is lowest (0.26) at −1.35 eV."]}, "run_times": {"this_property": ["Our DFT code, r²SCAN single point with density of states, 2 runs (8 atoms, 400 k-points, 2,268-point k-mesh for the density of states): 10 to 25 s each on 16 vCPUs.", "Of these, the runs added for the analysis of the shells (methods run: r²SCAN) used 6.7 vCPU-minutes.", "Of these, the runs added for the analysis of the Fermi level (methods run: r²SCAN) used 2.7 vCPU-minutes.", "A calculation may also rest on runs that weren't added for it."]}}